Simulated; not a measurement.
{"film": "amorphous In–Ga oxide (In:Ga = 1:2)", "defect": "an added O₂ molecule", "series": "O₂ molecules in amorphous In–Ga oxide (In:Ga = 1:2), from site to site", "method": "Plane-wave PAW DFT in our DFT code, at the one k-point (¼, ¼, ¼) and at the film's own fixed lattice. r²SCAN found the structures, with the middle of a smooth cutoff at 330 eV in the searches and then at 540 eV. HSE06, DD-PBE0 and HISS are single points at those structures, at 510 eV. DD-PBE0 has 1/ε∞ = 0.284 of exact exchange, by the film's calculated ε∞, and HISS is a double range-separated hybrid. An even number of electrons was relaxed without spin, and then tested for a lower magnetic state in r²SCAN, but not in the hybrids. \"HSE06, relaxed\" is no single point, but has each structure converged again in HSE06. At each charge DFT relaxed starting structures about the site. Where a first round of those gave a form of the wanted sort, with an even number of electrons, a learned potential proposed more. The lowest form of that sort was taken, which needn't be the lowest in the cell. Where hops were searched, it then settled, step by step, into any lower minimum that it reaches with its charge kept, either over less than 0.2 eV or, if that minimum is no hop away, by a way no higher than its lowest hop. The film wasn't annealed about it. The two added O stay bonded: as a molecule at 0, a superoxide at −1 and a peroxide at −2. Unlike other even forms, the molecule was relaxed with spin, as a triplet, and has to keep at least 1.4 of its spin of 2 on its own atoms. Two separate added O may lie lower, and so may the charge −4, as two oxide ions. The first starts lay within about 3.5 Å of the chosen O, and were followed wherever they relaxed to. No dispersion correction was added, which would lower a molecule's energy in the film. Its turning and rattling are treated as harmonic vibrations, which is crude in a wide void. A formation energy has the Fermi level at the same method's conduction edge, counts O from ½O₂ at rest, and has Kumagai and Oba's correction for a charge's images. A level (q/q′) is the Fermi level at which those charges' lowest forms tie. Unless they say otherwise, levels are counted from the same method's conduction edge in the perfect cell, with its atoms at rest, so a positive one is in the band. The valence edge is that cell's highest filled level, and a level under it means that the holes would rather be in the band. Two charges' forms may lie at different places, and what is calculated from both then includes the energy of that move. The edges are from a 2×2×2 mesh through Γ. Electrons that spread over more than a quarter of the atoms are the band's, and give no value. Atoms' charges and spins, lengths and harmonic wavenumbers are r²SCAN's, the last with all but the defect's own atoms held. A free energy adds the ideal gases, those atoms' modes and an O₂'s spin states, less the chosen O's three modes for each O of the film that those atoms include or replace, and no other change in the film's vibrations or edges. To see whether the glass itself had relaxed, each of r²SCAN's forms was undone and relaxed, which can miss a gain. A form one hop away wasn't, and may include one. It's the end of a hop that was recorded, and others may end lower. In, Ga and Zn count as bonded to O, F or N within 2.65, 2.35 and 2.5 Å, and to Cl within 0.35 more. Two anions are bonded within 2.1 Å, or 2.3 with Cl. A metal's count of O leaves out an added O₂. Its bond to O is broken or made if it passes that length by 0.15 Å on both sides. Coordinates are in Å from the middle of the defect's anions, or from the O that has most of a lone hole, as are a form's distances to the chosen site and to other forms. The film's change leaves out any atom that is added or taken out, with its bonds.", "film's_making": "The film is modelled by 8 cubic, periodic and stoichiometric cells of 180 atoms, with no surface and no hydrogen of their own. A learned potential cooled each from a melt, at 10 K/ps from 1,900 to 700 K, at no pressure. r²SCAN relaxed the cells to zero pressure, though a cube keeps a shear stress of about 1 GPa, and aged them: it put a vacancy (neutral, and +2) or a proton at each O, or a hydride beside each metal atom, relaxed, undid that and relaxed again, and kept any form that was over 0.04 eV lower with no O–O or metal–metal bond. A wider search can still find lower ones. A sputtered or ALD film isn't made so, and its structure may differ.", "known_errors": "At 30 sites of ten such defects in three compositions, r²SCAN's search was repeated with up to twice the starts and other random shakes. Of their 55 forms, 51 kept their energy within 0.05 eV. The other four differed by 0.3 to 0.5 eV (20 to 35% of r²SCAN's mean gap), two each way, so a search can miss a lower form. In cells four times as large, relaxed again in r²SCAN at the lower cutoff and with no new search, 55 formation energies moved by 0.13 eV, and 39 levels by 0.12 (root mean squares; both about 9% of that gap). Those of charged added O, of two holes and of two trapped electrons moved by up to 0.5. At the same structures, 16 r²SCAN levels differed in VASP by 0.04 eV, and 47 formation energies by 0.08 (root mean squares; 3 and 6% of that gap). From each method's conduction edge, 27 two-electron levels of added O, and of N, F or Cl in an O's place, lay on average 0.60 eV higher in r²SCAN than in the RPA with G₀W₀'s edge, and 0.42 higher in HSE06 (20 and 14% of G₀W₀'s gap). DD-PBE0's and HISS's differed from the RPA's by 2 and 4% of it (root mean squares).", "lab_check": "No energy or level of this defect in an amorphous film was compared with a measurement, so those and their trends with composition are unchecked. We found no sound measured energy of a peroxide of In, Ga or Zn. In crystals, the enthalpies of making Li₂O₂, SrO₂ and BaO₂ from their metals' oxides and O₂ were compared with measured ones, at 298 K and with r²SCAN's harmonic modes. HSE06's were too high by 0.29 eV for each added O (a root mean square; 49% of their size), which misses our bar of 0.2 eV, DD-PBE0's by 49%, HISS's by 41% and r²SCAN's by 27%. HSE06's changes between metals were off by 17% of the measured changes, within our bar of 50%. HSE06's gap of amorphous InGaZnO₄ is 21% under measured ones, and DD-PBE0's and HISS's are 8 to 9% over.", "cell": {"atoms": "In24 Ga48 O108", "side_Å": 12.97, "film's_density_g/cm³": 5.82}, "site": "cell 3, site 79, an O that was chosen beside its cell's widest void", "cell's_gap_eV": {"r²SCAN": 1.88, "HSE06": 2.96, "DD-PBE0": 3.99, "HISS": 3.95, "HSE06, relaxed": 3.03}, "calculated_static_permittivity_in_the_correction": 12.8, "charges": [{"charge": "0", "starting_structures": "28, of which 4 shared their charge with a band, or had another spin on the molecule", "it_is": "a triplet O₂ molecule", "bonds": ["O–O at 1.211 Å"], "its_anions": [{"atom": "O", "its_metals_(and_how_many_O_each_has)": "none", "Bader_charge_e": -0.09, "spin": 0.87}, {"atom": "O", "its_metals_(and_how_many_O_each_has)": "none", "Bader_charge_e": -0.07, "spin": 0.9}], "from_the_chosen_site_Å": 2.45, "film's_change": {"furthest_move": "O by 1.38 Å", "move_over_0.5_Å": "2 O", "bonds_broken": "1 In–O and 2 Ga–O", "bonds_made": "2 Ga–O"}, "atoms_within_3.5_Å_xyz": "O 0.48 0.28 0.24; O -0.48 -0.28 -0.24; O -1.89 1.30 1.28; O 0.97 -2.01 -1.53; O -0.24 -2.32 1.50; O 0.01 2.69 -0.75; Ga 2.43 -1.00 -0.97; O 0.48 0.63 -2.71; Ga -0.60 2.66 1.04; O 0.77 0.04 2.82; Ga 1.33 -1.55 2.15; Ga -0.83 1.86 -2.22; Ga -0.12 -1.14 -2.80; O 2.80 0.79 -0.98; O 2.56 -1.53 0.80; O -2.42 0.91 -1.76; Ga -3.09 0.58 -0.02; O -2.92 -1.26 0.42; Ga -1.99 -2.01 1.90", "its_own_atoms'_wavenumbers_cm⁻¹": [1528, 261, 218, 212, 188, 128], "formation_energy_eV": {"r²SCAN": 1.31, "HSE06": 1.7, "DD-PBE0": 1.63, "HISS": 1.43, "HSE06, relaxed": 1.69}, "to_add_for_a_free_energy_eV": {"against": "0.2 bar of O₂", "100 °C": 0.68}}, {"charge": "−1", "starting_structures": "14, of which 1 shared their charge with a band, or had another spin on the molecule", "it_is": "a superoxide ion", "bonds": ["O–O at 1.317 Å"], "its_anions": [{"atom": "O", "its_metals_(and_how_many_O_each_has)": "Ga at 2.18 Å (4 O), Ga at 2.27 Å (4 O)", "Bader_charge_e": -0.49, "spin": 0.37}, {"atom": "O", "its_metals_(and_how_many_O_each_has)": "Ga at 2.09 Å (4 O)", "Bader_charge_e": -0.33, "spin": 0.5}], "from_the_chosen_site_Å": 3.01, "film's_change": {"furthest_move": "O by 1.27 Å", "move_over_0.5_Å": "1 O", "bonds_broken": "1 In–O and 1 Ga–O", "bonds_made": "1 Ga–O"}, "atoms_within_3.5_Å_xyz": "O 0.24 0.50 0.36; O -0.24 -0.50 -0.36; Ga 1.31 -1.66 -1.14; Ga -1.49 1.92 0.70; Ga 2.40 0.84 0.25; O 2.19 -0.03 -1.42; O -1.05 2.13 -1.12; O 1.56 -2.08 0.66; O -0.36 -0.62 2.76; Ga 0.25 -2.14 1.93; Ga 0.66 0.85 2.75; O -0.52 -0.09 -2.91; O -2.78 0.55 1.03; O -0.10 2.34 1.94; O -0.13 -2.73 -1.72; Ga -1.86 1.16 -2.51; O 2.42 0.95 2.14; O -1.30 -2.92 1.24", "its_own_atoms'_wavenumbers_cm⁻¹": [1172, 458, 342, 304, 237, 216], "highest_filled_Kohn–Sham_level,_where_it's_over_the_valence_edge_and_lies_at_the_defect,_from_the_conduction_edge_eV": {"r²SCAN": -1.58, "HSE06": -2.77, "HSE06, relaxed": -2.61}, "formation_energy_eV": {"r²SCAN": 0.4, "HSE06": 0.58, "DD-PBE0": 0.09, "HISS": -0.06, "HSE06, relaxed": 0.53}, "of_which_the_images'_correction_in_r²SCAN_eV": 0.11, "to_add_for_a_free_energy_eV": {"against": "0.2 bar of O₂", "100 °C": 0.74}}, {"charge": "−2", "starting_structures": "40", "it_is": "a peroxide ion", "bonds": ["O–O at 1.457 Å"], "its_anions": [{"atom": "O", "its_metals_(and_how_many_O_each_has)": "Ga at 2.00 Å (4 O), Ga at 2.07 Å (4 O)", "Bader_charge_e": -0.72}, {"atom": "O", "its_metals_(and_how_many_O_each_has)": "Ga at 1.95 Å (4 O), Ga at 2.13 Å (4 O)", "Bader_charge_e": -0.7}], "from_the_chosen_site_Å": 2.94, "film's_change": {"furthest_move": "O by 1.32 Å", "move_over_0.5_Å": "4 O and 1 In", "bonds_broken": "2 In–O and 1 Ga–O", "bonds_made": "2 In–O and 3 Ga–O"}, "atoms_within_3.5_Å_xyz": "O -0.50 -0.05 0.53; O 0.50 0.05 -0.53; Ga 0.37 0.72 2.16; Ga -1.64 1.67 0.30; Ga 2.32 0.66 -0.18; Ga 1.23 -1.73 -1.43; O -0.06 2.34 1.31; O -1.22 1.90 -1.54; O 1.49 -2.29 0.33; Ga 0.24 -2.31 1.66; O 2.27 0.78 1.70; O 2.34 -0.31 -1.85; O 0.06 -0.97 2.91; O -3.12 0.44 0.58; O -0.27 -2.70 -1.97; O 2.30 2.39 -0.86; O -0.59 -0.21 -3.37; O -1.32 -3.09 0.94", "its_own_atoms'_wavenumbers_cm⁻¹": [922, 489, 430, 380, 353, 309], "highest_filled_Kohn–Sham_level,_where_it's_over_the_valence_edge_and_lies_at_the_defect,_from_the_conduction_edge_eV": {"r²SCAN": -1.15, "HSE06": -2.27, "DD-PBE0": -3.32, "HISS": -3.3, "HSE06, relaxed": -2.19}, "formation_energy_eV": {"r²SCAN": -0.13, "HSE06": -0.2, "DD-PBE0": -1.13, "HISS": -1.27, "HSE06, relaxed": -0.28}, "of_which_the_images'_correction_in_r²SCAN_eV": 0.42, "to_add_for_a_free_energy_eV": {"against": "0.2 bar of O₂", "100 °C": 0.79}}], "between_the_charges'_forms_in_r²SCAN_Å": {"0 and −1": 1.3, "0 and −2": 1.5, "−1 and −2": 0.4}, "levels_from_the_conduction_edge_eV": {"(0/−2)": {"r²SCAN": -0.72, "HSE06": -0.95, "DD-PBE0": -1.38, "HISS": -1.35, "HSE06, relaxed": -0.98}, "(0/−1)": {"r²SCAN": -0.91, "HSE06": -1.12, "DD-PBE0": -1.54, "HISS": -1.48, "HSE06, relaxed": -1.16}, "(−1/−2)": {"r²SCAN": -0.53, "HSE06": -0.78, "DD-PBE0": -1.23, "HISS": -1.22, "HSE06, relaxed": -0.81}}, "correlation_energy_U,_the_second_electron's_level_less_the_first's_eV": {"r²SCAN": 0.39, "HSE06": 0.33, "DD-PBE0": 0.31, "HISS": 0.27, "HSE06, relaxed": 0.34}, "stablest_of_these_charges_at_the_conduction_edge,_before_any_hop": {"r²SCAN": "−2", "HSE06": "−2", "DD-PBE0": "−2", "HISS": "−2", "HSE06, relaxed": "−2"}, "those_methods_agree_on_it": true, "note_on_the_runs": "A run of rough relaxations has up to four, with the time of all and the steps of the longest.", "run_times": ["rough r²SCAN relaxations of a search, in our DFT code, 8 runs (180 to 182 atoms): 57 to 1,851 s each on 8 vCPUs (AMD EPYC).", "rough r²SCAN relaxations of a search, in our DFT code, 31 runs (180 to 182 atoms): 128 to 2,054 s each on 4 vCPUs (AMD EPYC, Intel Xeon).", "relaxations with a learned potential, and not DFT, 2 runs (182 atoms): 8 to 9 s each on one shared H100.", "r²SCAN relaxation and single point, in our DFT code (182 atoms): 2,017 s on 16 vCPUs (Intel Xeon).", "single points in HSE06, DD-PBE0, HISS, with the search for lower states, in our DFT code, 3 runs (182 atoms): 43 to 250 s each on one H100.", "HSE06 relaxation and single point, in our DFT code, 3 runs (182 atoms): 22 to 87 s each on one H100.", "r²SCAN force constants by finite differences, in our DFT code, 4 runs (180 to 182 atoms): 273 to 840 s each on 8 vCPUs (AMD EPYC, Intel Xeon).", "r²SCAN relaxation and single point, in our DFT code, 3 runs (180 to 182 atoms): 154 to 448 s each on 8 vCPUs (AMD EPYC).", "the molecule O₂ in each method, in our DFT code (2 atoms): 44 s on one H200.", "single points in HSE06, DD-PBE0, HISS, with the search for lower states, in our DFT code (180 atoms): 37 s on one H200.", "HSE06 relaxation and single point, in our DFT code (180 atoms): 19 s on one H200.", "single points in r²SCAN, HSE06, DD-PBE0, HISS, with the search for lower states, in our DFT code (180 atoms): 122 s on one H200.", "single points in HSE06, with the search for lower states, in our DFT code (180 atoms): 35 s on one H200."]}